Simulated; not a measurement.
{"formula": "NdNi2Al3", "space_group": "P6/mmm", "property": "vacancy", "of": {"defect": "Al vacancy", "charge": 0}, "method": {"name": "r²SCAN supercell, relaxed in a fixed cell", "program": "our DFT code", "known_error": "In 25 pure metals the vacancy's energy was 0.3 eV from the measured one on average and up to 1.1 eV off; no alloy or metallic compound was checked, and of magnetic compounds only two oxides, whose O vacancies were 0.3 and 0.9 eV too high."}, "notes": ["It is in a supercell of 48 atoms that repeats every 9.6 Å.", "The 4f electrons of Nd are held in the core, so their moments are left out, and their number can't change beside a vacancy.", "In the compound the chemical potential of Al is at most its element's, and wherever it is lower, the vacancy costs less by as much.", "The remaining notes are on the crystal's structure and ground state.", "Nd is calculated as trivalent, with its 4f electrons held in the core, so their moment and levels are left out. Its PAW file is pslibrary's, regenerated with an added f projector that was set by agreement with VASP."], "structure": {"cell": {"a": 5.316, "c": 4.002}, "sites": [["Nd", "1a", 0, 0, 0], ["Ni", "2c", "1/3", "2/3", 0], ["Al", "3g", 0.5, 0, 0.5]], "relaxed_in": "r²SCAN", "starting_structure": "a calculated one from the Materials Project"}, "values": {"formation_energy_with_its_atom_put_in_its_element_eV": 2.48, "the_same_with_no_atom_moved_eV": 2.55, "element_as": "fcc Al (space group Fm-3m)", "change_of_net_moment_without_4f_moments_muB": 0.0}, "ground_state": {"method": "r²SCAN", "program": "our DFT code", "energy_above_hull_meV_per_atom": 28, "magnetic_order_without_4f_moments": "none"}, "notes_on_the_results": {"notes": ["Relaxing moves the nearest atoms: 4 Ni by 0.07 Å outwards; 4 Al by 0.04 Å inwards.", "A learned potential (PET-OMat) gave DFT its first guess, and found no other low minimum by pushing the atoms around this vacancy.", "The remaining notes are on the crystal's structure and ground state.", "The crystal lies 28 meV per atom above another structure of this formula, one built by analogy with a form of LaNi₂Al₃, in space group Cmcm."]}, "run_times": {"this_property": ["The learned potential PET-OMat, relaxations of a supercell with a vacancy (47 atoms, 1 defect position): 31 s on 16 vCPUs (AMD EPYC).", "Our DFT code, r²SCAN relaxation in a fixed cell, 2 runs (3×3×3 k-mesh, 4 steps): 19 s (48 atoms) and 32 s (47 atoms) on 16 vCPUs (Intel Xeon).", "Our DFT code, r²SCAN single point, 4 runs (47 atoms): from 15 s (3×3×3 k-mesh) to 3.5 min (3×3×3 k-mesh, spin-polarised) on 16 vCPUs (Intel Xeon), summing to 5.9 min.", "Our DFT code, r²SCAN single point, 2 runs (6 atoms): 6 s (216 k-points) and 17 s (1,536 k-points) on 4 vCPUs (Intel Xeon).", "Together these used 2.0 vCPU-hours.", "Its runs, timed or not, include those on the perfect crystal, but not any shared ones behind its element's energy."]}}